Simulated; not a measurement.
{"formula": "Sr8Pd3Pt2", "space_group": "Cmmm", "property": "orbital make-up of the electronic states", "method": {"name": "r²SCAN, with Löwdin's projections of the states", "program": "our DFT code", "known_error": "In our tests on 61 crystals, our DFT code and VASP agreed within 0.05 eV on a centre and 1 point on a share nine times in ten, but another choice of orbitals often changes a share by 10 to 60% of itself, and typically moves a centre by 0.1 eV, or by 0.3 for an early metal's d and 0.7 for a metal's p."}, "notes": ["Our DFT code projects the states on free atoms' orbitals, made orthogonal by Löwdin's method, and our own script averages over energy, so counts and shares are approximate.", "A shell's centre is the mean energy of the middle 80% of its filled states, over all its element's atoms, and its marks are the means around their 10% and 90% points. Its count includes its share of the bonds, so a formally empty shell has one too.", "Energies are from the Fermi level, and states are counted down to −12 eV. A shell may have gaps between its marks, so its centre is a mean and needn't be a level. Weight in a distant band can pull a mark far out, and the centre too.", "Densities of states are of both spins, and are converged to about 5%, except beside narrow peaks and in dips. Those at the Fermi level are averaged over about 0.1 eV, so beside a steep edge they take in its tail.", "The rest of the states lies in shells that aren't named, such as most elements' outer s, or in no orbital, as between the atoms. Most metals' empty p shells aren't projected on, so their neighbours' counts and shares take in part of that weight.", "The empty d shell of Sr is projected on for the shares, and not for the counts.", "The d shell of Sr is wide enough to take in part of the neighbours' states, so its weight at the Fermi level can be too high.", "These states are calculated without spin–orbit coupling, which would split Pt 5d."], "values": {"filled_shells": {"Pd 4d": {"electrons_per_atom": 9.7, "centre_eV": -2.7, "lower_mark_eV": -3.1, "upper_mark_eV": -2.3}, "Pt 5d": {"electrons_per_atom": 9.6, "centre_eV": -2.83, "lower_mark_eV": -3.1, "upper_mark_eV": -2.6}}, "states_at_the_fermi_level_per_eV_per_atom": 0.15, "mean_states_per_eV_per_atom_in_ranges_from_the_fermi_level": {"−1.5 to 0 eV": 0.4, "−0.3 to 0 eV": 0.22, "0 to 0.3 eV": 0.29, "0 to 1.5 eV": 0.7}, "shares_at_the_fermi_level_percent": {"Sr 4d": 60, "Pd 4d": 4, "Pt 5d": 3, "the rest": 34}, "states_at_the_fermi_level_per_eV_per_atom_of_its_element": {"Sr 4d": 0.15, "Pd 4d": 0.027, "Pt 5d": 0.027}}, "structure": {"cell": {"a": 10.468, "b": 14.8, "c": 5.21}, "sites": [["Sr", "4i", 0, 0.1268, 0], ["Sr", "4i", 0, 0.3754, 0], ["Sr", "8q", 0.2477, 0.3743, 0.5], ["Pd", "2c", 0.5, 0, 0.5], ["Pd", "4g", 0.2516, 0, 0], ["Pt", "4j", 0, 0.249, 0.5]], "relaxed_in": "r²SCAN", "starting_structure": "a calculated one from the Alexandria database"}, "ground_state": {"method": "r²SCAN", "program": "our DFT code", "energy_above_hull_meV_per_atom": 40, "magnetic_order": "none"}, "notes_on_the_results": {"notes": ["Within 1.5 eV of the Fermi level the density of states, per eV and atom and averaged over about 0.1 eV, is highest (1.02) at +0.90 eV. Within 1.5 eV of the Fermi level it is lowest (0.11) at −0.05 eV."]}, "run_times": {"this_property": ["Our DFT code, r²SCAN single point with density of states, 2 runs (13 atoms, 112 k-points, 832-point k-mesh for the density of states): 43 to 44 s each on 16 vCPUs (AMD EPYC).", "Of these, the runs added for the analysis of the shells (methods run: r²SCAN) used 11 vCPU-minutes.", "Of these, the runs added for the analysis of the Fermi level (methods run: r²SCAN) used 12 vCPU-minutes.", "A calculation may also rest on runs that weren't added for it."]}}